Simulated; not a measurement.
{"property": "XPS core-level shifts at a defect", "host": "β-Ga₂O₃", "formula": "Ga2O3", "space_group": "C2/m", "defect": "Bi on a site of Ga", "symbol": "Bi_Ga(+2)", "charge": 2, "series": ["Core-level shifts of the host's atoms around a guest on a site of Ga in β-Ga₂O₃"], "method": "Every value is calculated by DFT, and not measured, in the plane-wave PAW program VASP 6.6.1. The cell has 170 sites, on a lattice from r²SCAN in our DFT code, with one mean-value k-point, a cutoff of 410 eV, a finer grid for the density than usual and the PAW files Bi_d, Ga_d_GW and O. The start is the lowest state of this charge in an earlier search of many sites, shapes and spins, in r²SCAN and HSE06. Its relaxation is in the meta-GGA r²SCAN, as a closed shell. That state's bonds, charges and core levels are used to choose at most three atoms, within 5.5 Å of the defect. On that structure, r²SCAN, the screened hybrid HSE06 and the GGA PBEsol give each one's binding energy as the difference of two total energies (ΔSCF), without and with a whole core hole. Its electron leaves the cell, the valence electrons relax, and the atoms and the other core electrons are held. The hole has no spin, and there is no spin–orbit coupling. Such an energy holds a constant of the PAW file, so only its shift is given, from a reference in the same supercell. Our own code aligns each cell with the perfect one by its far atoms' core levels, and takes out the potential of a charged defect's images, as Kumagai and Oba's point charges (Phys. Rev. B 89, 195205) in the crystal's calculated static permittivity. Bader charges are from critic2, with the smooth valence density summed in the whole density's basins, so they can differ from all-electron ones. The warm-ups start from neutral atoms' density, which in a charged cell draws a harmless warning from VASP's mixer (BRMIX).", "definitions": "A positive shift is to a higher binding energy. It's that between two peaks of one sample, with one Fermi level, in the limit of few defects. A defect that moves the Fermi level also moves all the peaks together, which isn't counted. A charged defect's own potential is counted, with no screening by free carriers or by a nearby defect of the other sign. The initial-state part is from the Kohn–Sham core level in the ground state, and the screening part is the rest, which is negative where the electrons screen the hole better than at the reference. The final state is the one that an SCF with a closed shell reached, and there are no satellites, widths or intensities. Few atoms lie beside a dilute defect, so a shift doesn't show that its peak could be seen. A small v is a vacancy.", "lab_check": "This method missed its lab check, whose mark was a mean miss of 25%. On 36 shifts of a host's atom with one or two known bonds changed, r²SCAN's mean miss was 0.63 eV, or 56% of the measured shifts' mean size (59% in HSE06 and 52% in PBEsol). Of the 34 that were measured at 0.3 eV or more, it gave 33 the right sign and 1 almost no shift, but it gave the smaller shift of Si–H in silicon the wrong sign. All are lines of O, C, Si, Ge or As, so no metal's line was checked, and none was measured at a lone defect in a bulk crystal. They are of the same bond at a surface, at an interface or in a film, where its strain, screening and charge differ. Our shift was too large in 13 of the 14 where our defect was charged (mostly O–H), and too small in 15 of the 22 where it was neutral. On 6 shifts between two forms of a guest, mostly in heavily doped or implanted samples, r²SCAN's mean miss was 2.55 eV (89%), with every sign right. Most of that miss is from two shifts in SiO₂ between forms of opposite charge, which it made about 2.5 times too large.", "known_error": "In our tests in r²SCAN, a cell about twice as large moved 35 shifts at 16 charged defects by a mean 0.02 eV (1.5% of their mean size) and at most 0.08, and 12 shifts at 6 neutral ones by a mean 0.04 eV (6%) and at most 0.15, at a deep defect in silicon. A cutoff of 600 eV with harder PAW files for the light elements moved 20 shifts by a mean 0.01 eV (0.7%). Like atoms' core levels in the perfect cells differ by up to 0.04 eV, and mostly by under 0.01, so a shift of under 0.1 eV means little. Searching 47 defects again, with three times the random moves, found a state that was over 0.1 eV lower at 5 of their 154 stable charges (3%), all in oxides.", "notes": ["Bi's own line isn't given, as this defect is the reference for Bi's other forms in this crystal."], "lines": [{"line": "O 1s", "atom": "O6", "which": "the O whose bonds the defect changes most, or one of several such, which is on or near a site of its own, 2.1 Å from the nearest part of the defect", "neighbours_in_r²SCAN": "3 Ga at 1.92 to 2.16 Å and 1 Bi at 2.14 Å", "Bader_charge_in_r²SCAN_e": -1.23, "against": "the line of O on the same kind of site in the perfect crystal", "shift_eV": {"r²SCAN": 1.15, "HSE06": 1.22, "PBEsol": 1.07}, "shift_from_the_mean_line_of_all_its_sites_eV": {"r²SCAN": 1.25, "HSE06": 1.32, "PBEsol": 1.18}, "agreement_between_methods": "The three methods agree on the sign. They span 0.15 eV, or 13% of their mean size.", "parts_in_r²SCAN_eV": {"initial_state": 1.52, "screening": -0.37}, "alignment_and_images_included_in_r²SCAN_eV": 0.7, "reference_sites_in_r²SCAN": [{"is_this_atom's": true, "share": 0.33, "neighbours": "4 Ga at 1.87 to 2.08 Å", "Bader_charge_e": -1.31, "shift_from_the_mean_eV": 0.1}, {"share": 0.33, "neighbours": "3 Ga at 1.84 to 1.94 Å", "Bader_charge_e": -1.3, "shift_from_the_mean_eV": 0.12}, {"share": 0.33, "neighbours": "3 Ga at 1.84 to 1.94 Å", "Bader_charge_e": -1.3, "shift_from_the_mean_eV": -0.22}]}, {"line": "O 1s", "atom": "O3", "which": "of the O at and around the defect, the one with the largest initial-state shift, which is on or near a site of its own, 2.1 Å from the nearest part of the defect", "neighbours_in_r²SCAN": "2 Ga at 1.89 to 2.01 Å and 1 Bi at 2.07 Å", "Bader_charge_in_r²SCAN_e": -1.19, "against": "the line of O on the same kind of site in the perfect crystal", "shift_eV": {"r²SCAN": 1.32, "HSE06": 1.41, "PBEsol": 1.22}, "shift_from_the_mean_line_of_all_its_sites_eV": {"r²SCAN": 1.09, "HSE06": 1.18, "PBEsol": 1.0}, "agreement_between_methods": "The three methods agree on the sign. They span 0.19 eV, or 14% of their mean size.", "parts_in_r²SCAN_eV": {"initial_state": 1.79, "screening": -0.47}, "alignment_and_images_included_in_r²SCAN_eV": 0.7, "reference_sites_in_r²SCAN": [{"share": 0.33, "neighbours": "4 Ga at 1.87 to 2.08 Å", "Bader_charge_e": -1.31, "shift_from_the_mean_eV": 0.1}, {"share": 0.33, "neighbours": "3 Ga at 1.84 to 1.94 Å", "Bader_charge_e": -1.3, "shift_from_the_mean_eV": 0.12}, {"is_this_atom's": true, "share": 0.33, "neighbours": "3 Ga at 1.84 to 1.94 Å", "Bader_charge_e": -1.3, "shift_from_the_mean_eV": -0.22}]}, {"line": "Ga 2p", "atom": "Ga8", "which": "of the Ga at and around the defect, the one with the largest initial-state shift, which is on or near a site of its own, 3.2 Å from the nearest part of the defect", "neighbours_in_r²SCAN": "6 O at 1.90 to 2.16 Å", "Bader_charge_in_r²SCAN_e": 2.0, "against": "the line of Ga on the same kind of site in the perfect crystal", "shift_eV": {"r²SCAN": 0.87, "HSE06": 0.89, "PBEsol": 0.83}, "shift_from_the_mean_line_of_all_its_sites_eV": {"r²SCAN": 0.83, "HSE06": 0.85, "PBEsol": 0.77}, "agreement_between_methods": "The three methods agree on the sign. They span 0.06 eV, or 7% of their mean size.", "parts_in_r²SCAN_eV": {"initial_state": 0.9, "screening": -0.03}, "alignment_and_images_included_in_r²SCAN_eV": 0.68, "reference_sites_in_r²SCAN": [{"share": 0.5, "neighbours": "4 O at 1.84 to 1.87 Å", "Bader_charge_e": 1.91, "shift_from_the_mean_eV": 0.04}, {"is_this_atom's": true, "share": 0.5, "neighbours": "6 O at 1.94 to 2.08 Å", "Bader_charge_e": 2.0, "shift_from_the_mean_eV": -0.04}]}], "structure_in_r²SCAN": {"shape": "One Bi lies on a 6-fold site of Ga, with 6 O at 2.06 to 2.14 Å. The site of Ga that holds Bi is of kind 2 of 2, which has 6 O at 1.94 to 2.07 Å in the perfect crystal.", "largest_force_eV_per_Å": 0.03, "triplet_above_the_closed_shell_at_this_structure_and_k_point_eV": 2.35, "nearest_and_most_shifted_atoms": {"columns": "atom, x, y and z (Å from the defect's middle), Bader charge (e), and initial-state shift (eV; Ga 2p and O 1s) from its own site in the perfect crystal, or for one of the defect's own atoms from its reference", "rows": ["Bi1 0.000 0.000 0.000 +2.60 –", "O2 -2.029 0.000 -0.359 -1.22 +1.61", "O3 0.381 1.628 -1.212 -1.19 +1.79", "O4 0.384 -1.628 -1.211 -1.19 +1.79", "O5 1.993 0.002 0.684 -1.23 +1.47", "O6 -0.155 -1.555 1.457 -1.23 +1.52", "O7 -0.161 1.556 1.459 -1.23 +1.52", "Ga8 0.004 3.166 0.033 +2.00 +0.90", "Ga9 0.016 -3.168 0.033 +2.00 +0.90", "Ga10 1.806 1.566 2.171 +1.99 +0.87", "Ga11 1.810 -1.575 2.175 +1.99 +0.88", "O12 -1.092 -0.001 -3.127 -1.29 +0.90", "Ga13 -0.117 -1.551 -3.028 +1.92 +0.87", "Ga14 -0.117 1.549 -3.031 +1.92 +0.88", "O15 -2.462 0.006 2.379 -1.29 +0.78", "Ga16 3.371 -0.001 -0.654 +1.90 +0.74"]}, "primitive_cell_Å": ["0.0000 3.0398 0.0000", "-1.3888 0.0000 5.6410", "6.1283 -1.5199 0.0022"], "supercell_matrix": [[-2, -2, -1], [-4, 1, 0], [1, -1, -2]], "nearest_image_Å": 12.6}, "run_times": ["r²SCAN relaxation in VASP, with core levels and a triplet's single point (170 atoms): 3,301 s on 16 vCPUs (AMD EPYC).", "r²SCAN relaxation of the perfect cell in VASP, with core levels (170 atoms): 1,010 s on 16 vCPUs (AMD EPYC).", "r²SCAN single point in VASP, and its Bader charges in critic2, 2 runs (170 atoms): 614 to 665 s each on 16 vCPUs (AMD EPYC).", "r²SCAN single points without a core hole and with each, in VASP, from a semilocal warm-up, 3 runs (170 atoms): 1,488 to 2,619 s each on 16 vCPUs (AMD EPYC, Intel Xeon).", "HSE06 single point without a core hole, in VASP, from a semilocal warm-up, 2 runs (170 atoms): 2,408 to 3,556 s each on 16 vCPUs (AMD EPYC).", "HSE06 single point with a core hole, in VASP, from a semilocal warm-up, 8 runs (170 atoms): 2,048 to 3,152 s each on 16 vCPUs (AMD EPYC, Intel Xeon).", "PBEsol single points without a core hole and with each, in VASP, from a semilocal warm-up, 3 runs (170 atoms): 679 to 2,363 s each on 16 vCPUs (AMD EPYC).", "PBEsol single point without a core hole, in VASP, from a semilocal warm-up (170 atoms): 371 s on 16 vCPUs (AMD EPYC)."]}